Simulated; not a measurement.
{"formula": "Pt3RhSe8", "space_group": "R-3m", "property": "orbital make-up of the electronic states", "method": {"name": "r²SCAN+rVV10, with Löwdin's projections of the states", "program": "our DFT code", "known_error": "In our tests on 61 crystals, our DFT code and VASP agreed within 0.05 eV on a centre and 1 point on a share nine times in ten, but another choice of orbitals often changes a share by 10 to 60% of itself, and typically moves a centre by 0.1 eV, or by 0.3 for an early metal's d and 0.7 for a metal's p."}, "notes": ["Our DFT code projects the states on free atoms' orbitals, made orthogonal by Löwdin's method, and our own script averages over energy, so counts and shares are approximate.", "A shell's centre is the mean energy of the middle 80% of its filled states, over all its element's atoms, and its marks are the means around their 10% and 90% points. Its count includes its share of the bonds, so a formally empty shell has one too.", "Energies are from the Fermi level, and states are counted down to −12 eV, or −17 for Se 4p. A shell may have gaps between its marks, so its centre is a mean and needn't be a level. Weight in a distant band can pull a mark far out, and the centre too.", "Densities of states are of both spins, and are converged to about 5%, except beside narrow peaks and in dips. Those at the Fermi level are averaged over about 0.1 eV, so beside a steep edge they take in its tail.", "The rest of the states lies in shells that aren't named, such as most elements' outer s, or in no orbital, as between the atoms. Most metals' empty p shells aren't projected on, so their neighbours' counts and shares take in part of that weight.", "These states are calculated without spin–orbit coupling, which would split Pt 5d and Se 4p."], "structure": {"cell": {"a": 7.382, "c": 16.607}, "sites": [["Pt", "9d", 0.5, 0, 0.5], ["Rh", "3b", 0, 0, 0.5], ["Se", "6c", 0, 0, 0.2452], ["Se", "18h", 0.1651, 0.8349, 0.5789]], "relaxed_in": "r²SCAN+rVV10", "starting_structure": "a calculated one from the Alexandria database"}, "values": {"filled_shells": {"Pt 5d": {"electrons_per_atom": 8.4, "centre_eV": -3.97, "lower_mark_eV": -5.8, "upper_mark_eV": -1.7}, "Rh 4d": {"electrons_per_atom": 7.9, "centre_eV": -2.43, "lower_mark_eV": -4.9, "upper_mark_eV": -0.7}, "Se 4p": {"electrons_per_atom": 4.3, "centre_eV": -3.29, "lower_mark_eV": -6.0, "upper_mark_eV": -0.7}}, "states_at_the_fermi_level_per_eV_per_atom": 0.31, "mean_states_per_eV_per_atom_in_ranges_from_the_fermi_level": {"−1.5 to 0 eV": 0.77, "−0.3 to 0 eV": 0.33, "0 to 0.3 eV": 0.24, "0 to 1.5 eV": 0.23}, "shares_at_the_fermi_level_percent": {"Se 4p": 74, "Rh 4d": 12, "Pt 5d": 10, "the rest": 3}, "states_at_the_fermi_level_per_eV_per_atom_of_its_element": {"Pt 5d": 0.13, "Rh 4d": 0.46, "Se 4p": 0.35}}, "ground_state": {"method": "r²SCAN+rVV10", "program": "our DFT code", "energy_above_hull_meV_per_atom": 39, "magnetic_order": "none"}, "notes_on_the_results": {"notes": ["Within 1.5 eV of the Fermi level the density of states, per eV and atom and averaged over about 0.1 eV, is highest (1.14) at the lower end of that range. Within 1.5 eV of the Fermi level it is lowest (0.015) at +0.55 eV.", "The remaining notes are on the crystal's structure and ground state.", "The crystal's relaxation began in space group C2/m with 12 atoms in the primitive cell, and ended within 0.03 Å of the higher symmetry of space group R-3m."]}, "run_times": {"this_property": ["Our DFT code, r²SCAN+rVV10 single point with density of states (12 atoms, 6×6×6 k-mesh, 11×11×11 k-mesh for the density of states): 61 s on 16 vCPUs (AMD EPYC)."]}}